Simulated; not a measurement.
{"property": "core-level binding energies and their shifts (XPS)", "surface": "bare β-Si₃N₄(0001)", "species": "C4F8 (octafluorocyclobutane), adsorbed whole. 1 of its F is bonded to 1 Si of the surface.", "structure_from": "r²SCAN+rVV10 in our DFT code relaxed it, after a search with a learned potential. It's the lowest structure found in which the adsorbate stays whole, but the search also met a lower product of a reaction. In that functional it lies at -0.66 eV from the clean slab and the free adsorbate.", "series": ["Core levels after adsorption of the fluorocarbons on bare β-Si₃N₄(0001), changing the carbon frame", "Core levels after adsorption of C4F8 on β-Si₃N₄(0001), changing how the surface is ended"], "slab": "The slab was cut from the bulk crystal, with five atomic planes. Its lowest layers are held at the bulk's places, and their cut bonds are capped with H. Its top was annealed with the learned potential PET-MAD-S 1.6, and r²SCAN+rVV10 then chose among several forms. Here its cell has 45 Si, 60 N, 18 H, 8 F and 4 C in all, on 1.50 nm², which makes 0.67 of the added species per nm². This is the cleaved face, whose threefold Si and twofold N atoms have states in the gap. The crystal's own narrow channels run straight through the slab, to its held back. The clean face is metastable, as a rearranged form of a slab of 123 atoms lies about 1.5 eV lower in r²SCAN+rVV10.", "definition": "A binding energy is the energy that takes one electron out of that atom's core shell, with the other electrons relaxed and the nuclei held, as in the main line of an X-ray photoelectron spectrum (XPS). It counts from the clean face's vacuum level, with the substrate's own lines held where they are on the clean face, as spectra are aligned in practice. A measured spectrum counts from the sample's Fermi level, and so lies several eV lower, so it's the distances between the lines here, the substrate's included, that compare with one. A shift is this line less the other, so that a positive one is a higher binding energy. Its initial-state part is the change in the depth of the shell's Kohn–Sham level without a hole, and its final-state part is the rest, which is negative where the hole is better screened. Satellites, multiplets and vibrations are left out.", "method": "Plane-wave PAW DFT in VASP 6.6.1, in r²SCAN, HSE06 and PBEsol, all on that one structure, with a cutoff of 450 eV, real-space projectors, Gaussian smearing of 0.05 eV, the Γ point, and the Coulomb kernel cut off across the vacuum. The PAW files are Si_GW, N_GW, H, F and C. Each energy is the difference of two self-consistent total energies, with and without the hole (ΔSCF). The hole is spherical and has no spin, and the rest of the core is frozen. The runs have no spin. The electron leaves the slab. Our own classical correction turns the thin slab, with a hole in every cell, into a thick solid with one hole. It treats the hole as a charge in a layered dielectric (after Komsa and Pasquarello, Phys. Rev. Lett. 110, 095505, 2013), whose permittivity is the slab's own answer to a field in r²SCAN. With a hole the bands' fillings are held, with few or no empty bands, so VASP's warnings of too few bands and of their order are expected. The energy is minimised until a step gains under 3 meV, or for at most 16 steps (twice, if those still gain over 30), in PBEsol from the ground state's orbitals, and then in each other functional from the last one's. That aims at the state which grows out of the ground state, though where the hole pulls an empty level down, electrons can drift into it. Charges are Bader's, from critic2, and count the hole's own. They're only a rough guide to a shift, since a hole makes its atom's basin swell, and the border between two atoms of one element moves easily. So a species' gain of Bader electrons overstates what the hole draws from the slab, most of all where its atom is bonded to the surface. A bond here is a distance within about 0.4 Å of the sum of two covalent radii.", "scale": "The calculation gives only differences, so each functional is made to match one measured line of each element, which no shift depends on: F 1s at 694.31 eV in HF gas (as given by Beach, 1985); C 1s at 290.84 eV in CH4 gas (as given by Wang and Chong, 2025); Si 2p3/2 at 107.1 eV in SiH4 gas (our estimate from the 107.3 eV that Ozaki et al., 2016 give for Si 2p, which we take for the doublet's centre); N 1s at 405.52 eV in NH3 gas (as given by Jana and Herbert, 2023).", "known_errors": "Our lab check was on OH, water and small molecules on oxides, half of them on TiO₂. r²SCAN missed 14 measured shifts between two lines of one element in one sample by 0.30 eV on average, or 11% of their mean size (HSE06 by 0.31 eV and PBEsol by 0.29 eV), and by 1.1 at most, and had the right sign in 14 of the 14 of 0.2 eV or more. It missed 4 distances between lines of unlike elements by 0.34 eV on average, or 0.16% (HSE06 by 0.26 eV and PBEsol by 0.53 eV), and by 0.5 at most. That met our own marks. It had no case like this one, with such a species on this sort of substrate, so these values' errors may be larger. On the molecules by which we chose the PAW files, r²SCAN's shifts differed on average from those of all-electron PySCF, whose whole core relaxes, by 0.03 eV for F (3%; 8 molecules; 0.01 eV in the final-state part alone), 0.05 eV for C (1%; 10 molecules; 0.03 eV in the final-state part alone), 0.18 eV for Si (7%; 6 molecules; 0.11 eV in the final-state part alone) and 0.04 eV for N (1%; 8 molecules; 0.02 eV in the final-state part alone). In tests on a few insulators and semiconductors, a line moved by 0.03 eV on average and 0.16 at most with the holes twice as far apart, at the same coverage (21 holes, in PBEsol); by 0.03 eV on average and 0.10 at most with a thicker slab (9 holes, in PBEsol); by 0.01 eV on average and 0.08 at most with a finer k-mesh (15 holes, in PBEsol); by 0.03 eV on average and 0.13 at most with a cutoff of 600 eV and exact projectors (9 holes, in r²SCAN). Between our thin slabs of one compound, the distance of the substrate's own lines from each other varies by up to about 0.4 eV (0.7 in SrTiO₃). No shift of a surface species from a free molecule was checked against measurements, and such a one also has the error of the face's vacuum level. The lines are for this coverage, and include the field of the species in the other cells. In three PBEsol tests outside metals, a quarter of the coverage moved a line by 0.14 to 0.37 eV, or 14 to 27% of the species' change to the vacuum level. A line also depends on its structure: bonds 0.02 Å shorter moved one molecule's Hf 4f by 0.22 eV.", "substrate": {"about": "Its own lines are of a hole on one atom near the clean slab's middle, which is only 3 Å under its outermost atoms, moved by their initial-state shifts to the mean of that element's atoms there.", "binding_energy_eV": {"Si 2p3/2": {"r²SCAN": 106.81, "HSE06": 106.81, "PBEsol": 106.73}, "N 1s": {"r²SCAN": 402.64, "HSE06": 402.66, "PBEsol": 402.81}}, "standard_deviation_of_those_atoms'_levels_in_r²SCAN_eV": {"Si": 0.15, "N": 0.25}, "electronic_permittivity_in_the_slab's_middle_in_r²SCAN": 4.3, "change_of_the_vacuum_level_from_the_clean_face's_in_r²SCAN_eV": -0.47}, "lines": [{"line": "F 1s", "atom": "F1", "which_is": "F in C4F8, bonded to C, and to Si of the surface", "atoms_like_it_with_itself": 1, "bond_lengths_ang": {"C": [1.42], "surface Si": [1.95]}, "height_over_the_clean_face's_outermost_heavy_atom_ang": 1.1, "binding_energy_eV": {"r²SCAN": 694.83, "HSE06": 694.86, "PBEsol": 694.7}, "shifts": [{"from": "free C4F8's F bonded to C", "eV": {"r²SCAN": 0.11, "HSE06": 0.09, "PBEsol": 0.01}, "initial-state_part_in_r²SCAN_eV": 2.11, "final-state_part_in_r²SCAN_eV": -2.0}], "in_r²SCAN": {"bader_charge_without_and_with_the_hole_e": [-0.71, -0.02], "species'_gain_of_bader_electrons_with_the_hole": 0.14, "correction_for_the_hole's_images_already_included_eV": 2.18}}, {"line": "C 1s", "atom": "C2", "which_is": "C in C4F8, bonded to 2 F and 2 C", "atoms_like_it_with_itself": 3, "bond_lengths_ang": {"F": [1.33, 1.33], "C": [1.57, 1.58]}, "height_over_the_clean_face's_outermost_heavy_atom_ang": 2.8, "doubt": "Its energy was slow to settle, probably as electrons drifted into a level that the hole pulls down. So every functional's value may include some or all of that transfer, and a measured line may be split, or lie higher. ", "binding_energy_eV": {"r²SCAN": 296.88, "HSE06": 297.15, "PBEsol": 296.7}, "shifts": [{"from": "free C4F8's C bonded to 2 F and 2 C", "eV": {"r²SCAN": -0.22, "HSE06": -0.19, "PBEsol": -0.27}, "initial-state_part_in_r²SCAN_eV": 0.86, "final-state_part_in_r²SCAN_eV": -1.08}], "in_r²SCAN": {"bader_charge_without_and_with_the_hole_e": [1.35, 0.43], "species'_gain_of_bader_electrons_with_the_hole": 0.12, "range_of_the_like_atoms'_initial-state_shifts_from_this_one_eV": [-0.14, 0.04], "correction_for_the_hole's_images_already_included_eV": 2.41}}, {"line": "C 1s", "atom": "C3", "which_is": "C in C4F8, bonded to 2 F and 2 C", "atoms_like_it_with_itself": 1, "bond_lengths_ang": {"F": [1.31, 1.42], "C": [1.57, 1.57]}, "height_over_the_clean_face's_outermost_heavy_atom_ang": 2.2, "doubt": "Its energy was slow to settle, probably as electrons drifted into a level that the hole pulls down. So every functional's value may include some or all of that transfer, and a measured line may be split, or lie higher. ", "binding_energy_eV": {"r²SCAN": 296.57, "HSE06": 297.11, "PBEsol": 296.3}, "shifts": [{"from": "free C4F8's C bonded to 2 F and 2 C", "eV": {"r²SCAN": -0.53, "HSE06": -0.23, "PBEsol": -0.67}, "initial-state_part_in_r²SCAN_eV": 1.27, "final-state_part_in_r²SCAN_eV": -1.8}], "in_r²SCAN": {"bader_charge_without_and_with_the_hole_e": [1.2, 0.3], "species'_gain_of_bader_electrons_with_the_hole": 0.39, "correction_for_the_hole's_images_already_included_eV": 2.2}}, {"line": "F 1s", "atom": "F4", "which_is": "F in C4F8, bonded to C", "atoms_like_it_with_itself": 6, "bond_lengths_ang": {"C": [1.33]}, "height_over_the_clean_face's_outermost_heavy_atom_ang": 4.9, "doubt": "Its energy was slow to settle, probably as electrons drifted into a level that the hole pulls down. So every functional's value may include some or all of that transfer, and a measured line may be split, or lie higher. ", "binding_energy_eV": {"r²SCAN": 694.58, "HSE06": 694.67, "PBEsol": 694.53}, "shifts": [{"from": "free C4F8's F bonded to C", "eV": {"r²SCAN": -0.14, "HSE06": -0.09, "PBEsol": -0.16}, "initial-state_part_in_r²SCAN_eV": 0.68, "final-state_part_in_r²SCAN_eV": -0.82}], "in_r²SCAN": {"bader_charge_without_and_with_the_hole_e": [-0.65, 0.08], "species'_gain_of_bader_electrons_with_the_hole": 0.12, "range_of_the_like_atoms'_initial-state_shifts_from_this_one_eV": [-0.1, 0.13], "correction_for_the_hole's_images_already_included_eV": 2.6}}, {"line": "F 1s", "atom": "F5", "which_is": "F in C4F8, bonded to C", "atoms_like_it_with_itself": 1, "bond_lengths_ang": {"C": [1.31]}, "height_over_the_clean_face's_outermost_heavy_atom_ang": 1.8, "binding_energy_eV": {"r²SCAN": 694.73, "HSE06": 694.77, "PBEsol": 694.62}, "shifts": [{"from": "free C4F8's F bonded to C", "eV": {"r²SCAN": 0.0, "HSE06": 0.01, "PBEsol": -0.06}, "initial-state_part_in_r²SCAN_eV": 1.31, "final-state_part_in_r²SCAN_eV": -1.31}], "in_r²SCAN": {"bader_charge_without_and_with_the_hole_e": [-0.65, 0.06], "species'_gain_of_bader_electrons_with_the_hole": 0.11, "correction_for_the_hole's_images_already_included_eV": 2.27}}, {"line": "Si 2p3/2", "atom": "Si6", "which_is": "surface Si bonded to 3 N, and to F of the species", "atoms_like_it_with_itself": 1, "bond_lengths_ang": {"N": [1.6, 1.71, 1.76], "species F": [1.95]}, "height_over_the_clean_face's_outermost_heavy_atom_ang": -0.4, "binding_energy_eV": {"r²SCAN": 107.57, "HSE06": 107.67, "PBEsol": 107.44}, "shifts": [{"from": "the substrate's own line", "eV": {"r²SCAN": 0.76, "HSE06": 0.85, "PBEsol": 0.71}, "initial-state_part_in_r²SCAN_eV": 0.7, "final-state_part_in_r²SCAN_eV": 0.06}], "in_r²SCAN": {"bader_charge_without_and_with_the_hole_e": [3.02, 2.91], "correction_for_the_hole's_images_already_included_eV": 1.89}}], "agreement_of_the_functionals": {"shifts_whose_sign_they_agree_on": 3, "shifts_whose_sign_they_disagree_on": 0, "other_shifts_within_0.1_eV_of_zero_in_one_or_more": 3, "their_mean_span": "0.15 eV, or 51% of the shifts' mean size"}, "clean_face's_top_atoms'_binding_energies_in_r²SCAN_eV": ["Si bonded to 3 N, 0.5 Å deep: 107.24", "Si bonded to 4 N, 1.6 Å deep: 106.64"], "structure": {"about": "In Å, with z along the outward normal. The atoms with lines are numbered, and the rest of the species and the slab's nearest atoms follow.", "cell_ang": [[13.158, 0.0, 0.0], [-6.579, 11.395, 0.0], [0.0, 0.0, 23.0]], "atoms": ["F1 0.00 0.00 0.00", "C2 0.46 -1.80 1.63", "C3 -0.58 -0.80 1.02", "F4 1.29 -0.76 3.70", "F5 -1.72 -1.30 0.64", "Si6 -0.73 0.93 -1.55", "C 0.20 -1.16 3.05", "F -0.55 -1.93 3.83", "F 1.70 -1.61 1.21", "F 0.11 -3.08 1.54", "C -0.63 0.00 2.38", "F 0.03 1.15 2.33", "F -1.86 0.18 2.86", "N -2.33 0.97 -1.37", "N -0.06 0.06 -2.85", "N 0.11 2.43 -1.17", "N 0.13 -2.39 -1.39", "Si -0.59 0.82 -4.32", "Si -3.24 1.04 -2.77", "Si 1.79 2.40 -1.63", "Si -0.69 3.89 -1.63", "Si 0.60 -1.56 -2.79", "N 2.57 1.03 -1.37", "N -2.31 0.98 -4.30", "N 0.12 2.42 -4.30", "N -1.84 3.75 -2.87", "Si -0.69 -3.74 -1.64", "N -3.99 -2.77 -1.37", "N 0.12 -5.20 -1.15"]}, "run_times": ["the ground state of a slab in VASP, in PBEsol and then r²SCAN and then HSE06, with its answer to a field (135 atoms): 1,295 s on 16 vCPUs (Intel Xeon).", "a core hole of a slab in VASP, in PBEsol and then r²SCAN and then HSE06, 6 runs (135 atoms): 856 to 1,630 s each on 16 vCPUs (AMD EPYC, Intel Xeon)."]}